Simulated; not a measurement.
{"formula": "NiRh14Ir", "space_group": "Amm2", "property": "Mössbauer parameters", "of": {"nucleus": "193Ir"}, "method": {"name": "r²SCAN", "program": "dft", "known_error": "These runs use the DFT code's usual PAW data, as the ground state did."}, "notes": ["The hyperfine field rests on the calculated magnetic order, leaves out its orbital and dipolar parts, which can be as large, and isn't given as a value. It has hardly been tested at this nucleus, and may be several times off.", "Spin–orbit coupling is left out, which can move the gradients at and beside Ir. In our tests it moved some heavy elements' by next to nothing, and Bi's in Bi₂Se₃ by over half.", "The gradients are those of the magnetic state, whose order, uneven filling of the orbitals or slight distortion can give a site a gradient or an asymmetry that the structure's symmetry forbids.", "The remaining notes are on the crystal's structure and ground state.", "r²SCAN can give a metal moments that are too large, or that the real one lacks, and can choose the wrong order."], "values": {"sites": {"Ir": {"isomer_shift_mm_per_s": 0.77, "quadrupole_splitting_mm_per_s": -0.16, "contact_hyperfine_field_T": null}}}, "structure": {"cell": {"a": 8.746, "b": 5.362, "c": 9.299}, "sites": [["Ni", "2a", 0, 0, 0], ["Rh", "2b", 0.5, 0, 0.1664], ["Rh", "2b", 0.5, 0, 0.6669], ["Rh", "4c", 0.2486, 0, 0.3336], ["Rh", "4c", 0.2489, 0, 0.8336], ["Rh", "4d", 0, 0.249, 0.2504], ["Rh", "4e", 0.5, 0.2497, 0.9167], ["Rh", "8f", 0.2469, 0.2496, 0.0825], ["Ir", "2a", 0, 0, 0.4987]], "relaxed_in": "r²SCAN", "starting_structure": "a calculated one from the Alexandria database"}, "ground_state": {"method": "r²SCAN", "program": "dft", "energy_above_hull_meV_per_atom": 32, "magnetic_order": "antiferromagnetic"}, "notes_on_the_results": {"notes": ["The parameters are for atoms at rest. Velocities are for the γ ray of 73 keV. The splitting has the sign of eQVzz, for the ground level's tabulated quadrupole moment Q of +751 mb (Stone, IAEA, INDC(NDS)-0833, 2021).", "At Ir, a coarser mesh of k-points changes the quadrupole splitting by 0.05 mm/s.", "So its gradient, in 10²¹ V/m², isn't given as a value: Vzz = −0.98 along b (towards a neighbouring Ni) and η = 0.65.", "At Ir the calculation gives a contact hyperfine field of size 13.9 T.", "By Löwdin's projections in the DFT code, Ir's d orbitals hold 7.84 electrons, and dxy + dx²−y² − (dxz + dyz)/2 − dz² is −0.11, with z along the axis of Vzz. These counts move charge from anions to cations, so they compare only between sites with like neighbours, and to about 0.03 electron. A positive imbalance makes Vzz more positive, but uneven p orbitals, which aren't counted, often outweigh it.", "The isomer shift is against Ir metal, from the density at the nucleus by a straight line that is fitted to the measured shifts of 7 sites. So few sites make the known error itself unsure, and five of them are complex ions, which we calculated in salts of our own choice."]}, "run_times": {"this_property": ["r²SCAN single point with electric field gradients (32 atoms, 240 k-points, spin-polarised): 4.7 min on 16 vCPUs (Intel Xeon).", "r²SCAN single point with electric field gradients on a coarser k-mesh as a check (32 atoms, 128 k-points, spin-polarised): 3.5 min on 16 vCPUs (Intel Xeon).", "r²SCAN single point (32 atoms, 432 k-points, spin-polarised): 11 min on 16 vCPUs (Intel Xeon).", "Together these used 5.0 vCPU-hours."]}}